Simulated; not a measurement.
{"what": "The passage of one Au atom through monolayer 1H-MoS₂ with a vacancy of one Mo and three of its S neighbours (cut from the upper face).", "series": ["Metals through monolayer 1H-MoS₂ with a vacancy of one Mo and three of its S neighbours (cut from the upper face) (the metal changes)", "Au through openings in monolayer 1H-MoS₂ (the opening changes)"], "method": "Plane-wave PAW DFT in our DFT code, with a smooth cutoff about 450 eV, Gaussian smearing of 0.01 eV, a dipole correction and a search for lower electronic states at each minimum and top. Structures, and every value that names no other method, are from r²SCAN+rVV10 on Γ alone, at its own lattice constant. The values of HSE06+rVV10, rev-vdW-DF2, RPBE are single points at those structures, and not their own minima or saddles. HSE06's rVV10 has our DFT code's own fitted damping. RPBE has no dispersion. Each value under energies includes the change that r²SCAN+rVV10 gave on a Γ-centred 3×3 k-mesh. The periodic cell is neutral, with one guest, and the sheet free-standing, with no substrate, metal film or field. Energies are static, with no zero-point or thermal terms, and with collinear spin and no spin–orbit coupling.", "search": "The learned potential PET-MAD-S 1.6 proposed the structures: it dropped the atom on up to ten spots of each face (or of one, where they're alike) and put it at 16 random places in the sheet, all within 2.4 Å of the defect's middle, and relaxed 8 ways through, of which 1 had its minima relaxed in DFT. The minima and tops given here were then relaxed in r²SCAN+rVV10, with every atom free and the cell fixed, the tops by a climbing elastic band. The atom was also dropped into the widest channel, and straight over the potential's best landing, in r²SCAN+rVV10 itself. The path is the lowest over all those hops, which may be joined through copies by symmetry. Hops that looked far lower than the highest weren't climbed. No path was tried on which the atom stays behind in place of one of the sheet's, so a lower route may exist.", "lab_check": "The barriers are unchecked, as we found no measured one for a metal's passage through a known opening. Against related measurements, mostly on supported sheets or bulk crystals, r²SCAN+rVV10 missed two of our marks. Taking a top under the free atom's energy plus 0.3 eV as passable, it gave 4 of 5 reported outcomes (3 of them inferred with DFT's help), but not the only one that was blocked, Au at bilayer silica. For K on graphene it gave a binding 46% (0.46 eV) stronger, and a height just over 7% lower, than those on graphite, against marks of 25% and 7%. It met our marks on 6 bond lengths in graphene's holes (1.2% off on average; 4 are EXAFS fits of N-doped carbon powders) and on adatoms' sites and magnetism (5 of 6 right, but not Co's site).", "known_errors": "The search can miss a lower path or minimum. A second one, with other random starts and twice the effort, moved 5 of 58 random cases' barriers by over 0.1 eV: one down by 0.4 eV (53%), and four up by 8 to 14%. Another learned potential led DFT to a barrier over 0.1 eV lower in 2 of 27 (by 4 to 5%), and to such a deeper minimum in 1 of 28 (by 7% of its binding). Cells about twice as large moved 10 barriers by 0.05 eV on average (1.5% of their mean, but 45% of the smallest), and their binding energies by up to 7%, though the cases that depend most on the k-mesh weren't among them. In 4 cases VASP, on the same structures, differed by up to 0.02 eV in the barrier (at most 8%) and up to 0.13 eV in the binding energy (29% of that one).", "definitions": "A minimum counts if the guest has pulled none of the sheet's atoms from its place and lies within 3.2 Å of the defect's axis, or else only where no other was found. A landing is the lowest such one that an atom dropped from that side relaxed into, which can lie within the sheet, or at which the proposed paths stopped at over 2.1 Å from the middle on that side, if the way from there has the same top. A barrier is the path's top over that landing, so it leaves out the energy to get away again afterwards. The binding energy is the free atom's and the empty sheet's, less that of the deepest minimum that counts, which needn't lie on the path. A height is over the sheet's middle plane, as that lies about the atom. The solid metal is fcc Au.", "empty_sheet": {"cell": "Mo26S51", "unstrained_lattice_constant_A": 3.172, "faces_are_alike": false, "widest_straight_channel_radius_to_the_nuclei_A": 1.73, "cell_moment_muB": {"r²SCAN+rVV10": 0.0, "HSE06+rVV10": 0.0, "rev-vdW-DF2": 0.0, "RPBE": 0.0}, "highest_filled_and_lowest_empty_level_from_the_upper_vacuum_eV": {"r²SCAN+rVV10": [-5.88, -4.88], "HSE06+rVV10": [-6.18, -4.74]}, "about": "This is the lowest form that was found from starts near the plain cut. One whose atoms have hopped to other sites could be lower.", "largest_move_as_the_opening_relaxed_A": 2.43, "rebuilt": "Its lowest form that was found, which is used here, has moved one S from a height of -1.6 to 0.8 Å."}, "free_atom_moment_muB": {"r²SCAN+rVV10": 1.0, "HSE06+rVV10": 1.0, "rev-vdW-DF2": 1.0, "RPBE": 1.0}, "outcome": "A trap lies on the path, out of which the atom has to climb about 0.7 eV in r²SCAN+rVV10, more than the barrier from above. On the way from below the atom meets a trap, out of which it has to climb about 0.6 eV in r²SCAN+rVV10, more than the barrier from that side. In r²SCAN+rVV10 the opening holds the atom 2.5 eV more tightly than the perfect sheet does, so getting away costs more than passing.", "energies": {"barrier_from_above_eV": {"r²SCAN+rVV10": 0.28, "HSE06+rVV10": 0.17, "rev-vdW-DF2": 0.34, "RPBE": 0.36}, "barrier_from_below_eV": {"r²SCAN+rVV10": 0.2, "HSE06+rVV10": 0.1, "rev-vdW-DF2": 0.24, "RPBE": 0.25}, "binding_energy_eV": {"r²SCAN+rVV10": 3.54, "HSE06+rVV10": 3.46, "rev-vdW-DF2": 3.19, "RPBE": 2.25}, "top_over_the_free_atom_eV": {"r²SCAN+rVV10": -2.85, "HSE06+rVV10": -2.8, "rev-vdW-DF2": -2.5, "RPBE": -1.52}, "top_over_the_deepest_minimum_eV": {"r²SCAN+rVV10": 0.69, "HSE06+rVV10": 0.66, "rev-vdW-DF2": 0.69, "RPBE": 0.73}, "deepest_minimum_over_the_solid_metal_eV": {"r²SCAN+rVV10": 0.28}, "top_over_the_solid_metal_eV": {"r²SCAN+rVV10": 0.97}, "deepest_minimum_over_an_adatom_on_the_perfect_sheet_eV": {"r²SCAN+rVV10": -2.5, "HSE06+rVV10": -2.66, "rev-vdW-DF2": -2.29, "RPBE": -1.92}, "top_over_an_adatom_on_the_perfect_sheet_eV": {"r²SCAN+rVV10": -1.81, "HSE06+rVV10": -2.0, "rev-vdW-DF2": -1.6, "RPBE": -1.19}}, "agreement": {"barrier_from_above": "The 4 functionals span 0.19 eV (68% of r²SCAN+rVV10's value), and agree on the sign.", "binding_energy": "The 4 functionals span 1.29 eV (36% of r²SCAN+rVV10's value), and agree on the sign.", "top_over_the_free_atom": "The 4 functionals span 1.33 eV (47% of r²SCAN+rVV10's value), and agree on the sign."}, "landing_from_above": {"height_A": 1.44, "nearest_neighbours_A": {"S": [2.46], "Mo": [2.67, 2.73]}, "guest_hirshfeld_moment_muB": 0.01, "guest_bader_charge_e": -0.13, "largest_move_of_a_sheet_atom_A": 0.47, "cell_moment_muB": {"r²SCAN+rVV10": 1.0, "HSE06+rVV10": 1.0, "rev-vdW-DF2": 1.0, "RPBE": 1.0}, "highest_filled_and_lowest_empty_level_from_the_upper_vacuum_eV": {"r²SCAN+rVV10": [-5.71, -5.25], "HSE06+rVV10": [-6.05, -5.08]}}, "landing_from_below": {"height_A": -1.91, "nearest_neighbours_A": {"S": [2.55, 2.55], "Mo": [2.7, 2.7]}, "guest_hirshfeld_moment_muB": 0.02, "guest_bader_charge_e": -0.09, "largest_move_of_a_sheet_atom_A": 0.53, "cell_moment_muB": {"r²SCAN+rVV10": 1.0, "HSE06+rVV10": 1.0, "rev-vdW-DF2": 1.0, "RPBE": 1.0}, "highest_filled_and_lowest_empty_level_from_the_upper_vacuum_eV": {"r²SCAN+rVV10": [-5.79, -5.4], "HSE06+rVV10": [-6.14, -5.23]}}, "deepest_minimum": {"height_A": -0.25, "nearest_neighbours_A": {"S": [2.33, 2.34, 2.43], "Mo": [2.88, 2.93]}, "guest_hirshfeld_moment_muB": 0.01, "guest_bader_charge_e": -0.1, "largest_move_of_a_sheet_atom_A": 0.82, "cell_moment_muB": {"r²SCAN+rVV10": 1.0, "HSE06+rVV10": 1.0, "rev-vdW-DF2": 1.0, "RPBE": 1.0}, "highest_filled_and_lowest_empty_level_from_the_upper_vacuum_eV": {"r²SCAN+rVV10": [-5.81, -5.4], "HSE06+rVV10": [-6.03, -5.23]}}, "top_of_the_path": {"height_A": -1.27, "nearest_neighbours_A": {"S": [2.43, 2.43, 2.55], "Mo": [2.7, 2.7]}, "guest_hirshfeld_moment_muB": 0.11, "guest_bader_charge_e": -0.08, "largest_move_of_a_sheet_atom_A": 0.6, "cell_moment_muB": {"r²SCAN+rVV10": 1.0, "HSE06+rVV10": 1.0, "rev-vdW-DF2": 1.0, "RPBE": 1.0}, "highest_filled_and_lowest_empty_level_from_the_upper_vacuum_eV": {"r²SCAN+rVV10": [-5.76, -5.33], "HSE06+rVV10": [-6.09, -5.15]}, "energy_of_bending_the_sheet_alone_eV": 0.97}, "path": {"about": "From above to below, in r²SCAN+rVV10, without the finer mesh. Energies count from the landing from above, and the images' include the smearing's entropy.", "steps": [{"minimum_eV": 0.0, "height_A": 1.44, "nearest_neighbours_A": {"S": [2.46], "Mo": [2.67, 2.73]}}, {"hop": "climbed", "top_eV": 0.22, "images_height_A": [1.44, 0.75, 0.32, -0.05, -0.25], "images_eV": [0.0, 0.22, 0.0, -0.31, -0.41], "images_cell_moment_muB": [1.0, 1.0, 1.0, 1.0, 1.0]}, {"minimum_eV": -0.41, "height_A": -0.25, "nearest_neighbours_A": {"S": [2.33, 2.34, 2.43], "Mo": [2.88, 2.93]}}, {"hop": "climbed", "top_eV": 0.28, "images_height_A": [-0.25, -0.66, -1.27, -1.62, -1.91], "images_eV": [-0.41, -0.13, 0.28, 0.18, 0.07], "images_cell_moment_muB": [1.0, 1.0, 1.0, 1.0, 1.0]}, {"minimum_eV": 0.07, "height_A": -1.91, "nearest_neighbours_A": {"S": [2.55, 2.55], "Mo": [2.7, 2.7]}}], "crosses_this_far_from_the_axis_A": 0.5}, "structures": {"about": "Cartesian positions in Å, from r²SCAN+rVV10, of the guest and of 24 of the sheet's atoms about its way.", "cell": [[14.276, 8.242, 0.0], [-14.276, 8.242, 0.0], [0.0, 0.0, 17.0]], "empty": ["Mo 4.71 -2.72 0.00", "Mo 3.17 0.05 -0.02", "S 4.70 -0.86 1.54", "S 4.72 -0.91 -1.57", "S -3.02 1.74 1.44", "S -3.20 1.85 -1.69", "S 1.18 -0.68 0.83", "Mo -1.60 2.76 -0.19", "S 0.07 1.60 -1.20", "Mo 1.65 2.79 -0.08", "S 3.13 1.86 1.53", "S 3.20 1.80 -1.61", "S 1.57 4.56 1.51", "S 1.64 4.57 -1.62", "Mo -1.59 -2.82 -0.08", "S -0.04 -3.64 1.53", "S 0.04 -3.67 -1.61", "Mo 1.54 -2.77 -0.02", "S 3.09 -3.64 1.54", "S 3.15 -3.63 -1.57", "S -3.16 -3.64 1.51", "S -3.14 -3.70 -1.62", "Mo -3.19 0.00 -0.19", "S -1.35 -0.86 -1.20"], "landing_from_above": ["Au -1.15 -0.55 1.45", "Mo 4.72 -2.72 0.00", "Mo 3.16 0.04 0.04", "S 4.72 -0.86 1.56", "S 4.69 -0.90 -1.55", "S -3.05 1.77 1.45", "S -3.18 1.85 -1.69", "S 1.28 -0.79 1.12", "Mo -1.58 2.75 -0.16", "S 0.06 1.46 -1.04", "Mo 1.64 2.76 -0.04", "S 3.14 1.87 1.57", "S 3.17 1.79 -1.58", "S 1.56 4.57 1.52", "S 1.63 4.53 -1.60", "Mo -1.60 -2.74 -0.11", "S -0.05 -3.63 1.51", "S 0.06 -3.62 -1.60", "Mo 1.61 -2.77 0.02", "S 3.14 -3.68 1.55", "S 3.17 -3.62 -1.58", "S -3.16 -3.61 1.49", "S -3.17 -3.69 -1.63", "Mo -3.20 0.01 -0.18", "S -1.57 -0.96 -1.60"], "landing_from_below": ["Au 1.11 -0.64 -1.66", "Mo 4.73 -2.73 -0.02", "Mo 3.15 0.03 -0.02", "S 4.72 -0.88 1.54", "S 4.72 -0.91 -1.57", "S -3.01 1.74 1.41", "S -3.21 1.85 -1.73", "S 1.39 -0.80 1.30", "Mo -1.59 2.75 -0.23", "S 0.11 1.68 -1.33", "Mo 1.64 2.83 -0.10", "S 3.11 1.87 1.53", "S 3.20 1.82 -1.60", "S 1.56 4.58 1.52", "S 1.65 4.61 -1.63", "Mo -1.63 -2.83 -0.10", "S -0.07 -3.62 1.53", "S 0.02 -3.68 -1.60", "Mo 1.55 -2.74 -0.02", "S 3.12 -3.64 1.54", "S 3.15 -3.63 -1.57", "S -3.19 -3.64 1.52", "S -3.17 -3.73 -1.63", "Mo -3.18 0.01 -0.23", "S -1.40 -0.94 -1.33"], "deepest_minimum": ["Au 0.30 0.13 -0.19", "Mo 4.73 -2.73 0.04", "Mo 3.16 -0.04 0.07", "S 4.75 -0.89 1.61", "S 4.69 -0.94 -1.52", "S -3.02 1.77 1.44", "S -3.21 1.84 -1.69", "S 1.47 -0.87 1.57", "Mo -1.58 2.73 -0.21", "S 0.04 1.86 -1.75", "Mo 1.55 2.78 -0.17", "S 3.07 1.87 1.50", "S 3.18 1.73 -1.58", "S 1.53 4.52 1.45", "S 1.62 4.60 -1.67", "Mo -1.60 -2.76 -0.11", "S -0.08 -3.61 1.53", "S 0.08 -3.61 -1.58", "Mo 1.59 -2.72 0.06", "S 3.12 -3.67 1.59", "S 3.15 -3.59 -1.53", "S -3.16 -3.61 1.50", "S -3.15 -3.69 -1.63", "Mo -3.15 0.01 -0.17", "S -1.45 -0.91 -1.51"], "top_of_the_path": ["Au 0.79 -0.46 -1.08", "Mo 4.73 -2.73 0.02", "Mo 3.20 0.03 0.04", "S 4.75 -0.89 1.59", "S 4.72 -0.92 -1.54", "S -2.99 1.73 1.39", "S -3.23 1.86 -1.74", "S 1.43 -0.82 1.35", "Mo -1.60 2.76 -0.25", "S 0.08 1.81 -1.56", "Mo 1.62 2.82 -0.14", "S 3.08 1.90 1.53", "S 3.21 1.79 -1.59", "S 1.55 4.56 1.49", "S 1.65 4.62 -1.65", "Mo -1.63 -2.81 -0.14", "S -0.10 -3.62 1.53", "S 0.06 -3.67 -1.59", "Mo 1.58 -2.79 0.04", "S 3.15 -3.67 1.59", "S 3.16 -3.63 -1.54", "S -3.18 -3.62 1.49", "S -3.18 -3.73 -1.65", "Mo -3.19 0.01 -0.25", "S -1.53 -0.97 -1.56"]}, "run_times": ["relaxation with r²SCAN+rVV10 in our DFT code (3 atoms): 6 s on 8 vCPUs (AMD EPYC).", "starting structures, relaxed by the learned potential PET-MAD-S 1.6 (77 atoms): 66 s on 4 vCPUs (AMD EPYC).", "r²SCAN+rVV10 relaxations in our DFT code, with searches for lower electronic states, 34 runs (77 to 78 atoms): 94 to 564 s each on 16 vCPUs (AMD EPYC, Intel Xeon).", "a search for resting places and paths, by the learned potential PET-MAD-S 1.6 (78 atoms): 825 s on 8 vCPUs (AMD EPYC).", "r²SCAN+rVV10 climbing elastic band in our DFT code, with a search for lower electronic states at its top, 2 runs (78 atoms): 834 to 1,762 s each on 16 vCPUs (AMD EPYC, Intel Xeon).", "single points in our DFT code, with searches for lower electronic states, by r²SCAN+rVV10, rev-vdW-DF2, RPBE, 6 runs (1 to 78 atoms): 32 to 1,446 s each on 16 vCPUs (AMD EPYC).", "HSE06+rVV10 single point in our DFT code, started from r²SCAN+rVV10's, with searches for lower electronic states, 6 runs (1 to 78 atoms): 14 to 199 s each on one H200.", "single points in our DFT code, with searches for lower electronic states, by r²SCAN+rVV10 (77 atoms): 330 s on 16 vCPUs (AMD EPYC).", "r²SCAN+rVV10 relaxation of the solid metal in our DFT code (1 atoms): 7 s on 8 vCPUs (AMD EPYC)."]}